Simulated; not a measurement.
{"formula": "Y2RhZn2", "space_group": "C2/c", "property": "orbital make-up of the electronic states", "method": {"name": "r²SCAN, with Löwdin's projections of the states", "program": "our DFT code", "known_error": "In our tests on 61 crystals, our DFT code and VASP agreed within 0.05 eV on a centre and 1 point on a share nine times in ten, but another choice of orbitals often changes a share by 10 to 60% of itself, and typically moves a centre by 0.1 eV, or by 0.3 for an early metal's d and 0.7 for a metal's p."}, "notes": ["Our DFT code projects the states on free atoms' orbitals, made orthogonal by Löwdin's method, and our own script averages over energy, so counts and shares are approximate.", "A shell's centre is the mean energy of the middle 80% of its filled states, over all its element's atoms, and its marks are the means around their 10% and 90% points. Its count includes its share of the bonds, so a formally empty shell has one too.", "In our tests against measurement (in arXiv:1505.05245 and arXiv:2007.11150), r²SCAN put the d states of Zn and Cd 1.6 to 3.2 eV too high.", "Energies are from the Fermi level, and states are counted down to −12 eV, or −17 for Y 4d and Zn 3d. A shell may have gaps between its marks, so its centre is a mean and needn't be a level. Weight in a distant band can pull a mark far out, and the centre too.", "Densities of states are of both spins, and are converged to about 5%, except beside narrow peaks and in dips. Those at the Fermi level are averaged over about 0.1 eV, so beside a steep edge they take in its tail.", "The rest of the states lies in shells that aren't named, such as most elements' outer s, or in no orbital, as between the atoms. Most metals' empty p shells aren't projected on, so their neighbours' counts and shares take in part of that weight.", "The d shell of Y is wide enough to take in part of the neighbours' states, so its weight in the filled states and at the Fermi level can be too high."], "structure": {"cell": {"a": 10.33, "b": 6.004, "c": 7.01, "beta": 109.42}, "sites": [["Y", "8f", 0.1598, 0.0902, 0.144], ["Rh", "4e", 0, 0.7419, 0.25], ["Zn", "8f", 0.096, 0.388, 0.4618]], "relaxed_in": "r²SCAN", "starting_structure": "a calculated one from the Alexandria database"}, "values": {"filled_shells": {"Y 4d": {"electrons_per_atom": 2.3, "centre_eV": -1.94, "lower_mark_eV": -4.8, "upper_mark_eV": -0.2}, "Rh 4d": {"electrons_per_atom": 8.5, "centre_eV": -2.48, "lower_mark_eV": -3.6, "upper_mark_eV": -1.5}, "Zn 3d": {"electrons_per_atom": 9.9, "centre_eV": -7.37, "lower_mark_eV": -7.6, "upper_mark_eV": -7.1}}, "states_at_the_fermi_level_per_eV_per_atom": 0.76, "mean_states_per_eV_per_atom_in_ranges_from_the_fermi_level": {"−1.5 to 0 eV": 0.56, "−0.3 to 0 eV": 0.67, "0 to 0.3 eV": 0.77, "0 to 1.5 eV": 0.75}, "shares_at_the_fermi_level_percent": {"Y 4d": 57, "Rh 4d": 13, "Zn 3d": 1, "the rest": 29}, "states_at_the_fermi_level_per_eV_per_atom_of_its_element": {"Y 4d": 1.09, "Rh 4d": 0.5, "Zn 3d": 0.012}}, "ground_state": {"method": "r²SCAN", "program": "our DFT code", "energy_above_hull_meV_per_atom": 80, "magnetic_order": "none"}, "notes_on_the_results": {"notes": ["Within 1.5 eV of the Fermi level the density of states, per eV and atom and averaged over about 0.1 eV, is highest (0.89) at +1.20 eV. Within 1.5 eV of the Fermi level it is lowest (0.43) at −0.75 eV."]}, "run_times": {"this_property": ["Our DFT code, r²SCAN single point with density of states (10 atoms, 294 k-points, 1,690-point k-mesh for the density of states): 44 s on 16 vCPUs (AMD EPYC)."]}}